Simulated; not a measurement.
{"formula": "WCr2B4", "space_group": "Immm", "property": "optical response and colour of a metal", "method": {"name": "r²SCAN", "program": "dft", "known_error": "In our tests on 21 metals, its reflectance near 633 nm missed the measured one by 4 percentage points in the median, but by 19 to 28 in copper, TiN and AuAl₂, and in an earlier test by 38 in VN."}, "notes": ["The spectrum is that of independent particles, without local fields or spin–orbit coupling. The free electrons' damping isn't calculated, but taken as 0.1 eV. The transitions between bands are smeared by 0.1 eV, and their lifetimes, which would smooth peaks and dips, are left out.", "A reflectance is a flat surface's at normal incidence, and the colour is that of its mirror reflection in daylight. They and ε are means over polarisations. The film is free-standing and has that mean ε, and the sunlight is AM1.5G. The sphere is far smaller than the wavelength, and a value for a range is a mean over photon energy.", "These are the figures of the magnetic order that is given, and can change much with that order. The plasma energy and colour can be far off if the moments are false. Its magnetic order, with its orbitals, has less symmetry than the structure, and so adds to any difference between polarisations. Domains, or warmth, would average that part out.", "The lowest plasmon is taken as the first energy at which ε₁ rises through zero with an ε₂ under 2, or under 5 if that zero is sharp.", "The remaining notes are on the crystal's structure and ground state.", "r²SCAN puts the magnetic metals Cr, Fe and Co too low in energy beside many of their compounds, so one that has been made can seem unstable, most of all where that element is among its competing phases.", "r²SCAN can give a metal moments that are too large, or that the real one lacks, and can choose the wrong order."], "values": {"unscreened_plasma_energy_of_free_electrons_eV": 2.75, "polarisation_of_plasmon_and_onset": "along b", "lowest_plasmon_eV": null, "interband_onset_eV": null, "reflectance_percent": {"450 nm": 48, "550 nm": 56, "633 nm": 59, "650 nm": 60}, "permittivity_at_633_nm": {"ε1": -3.7, "ε2": 24}, "interband_ε2": {"0.5 eV": 88, "0.75 eV": 67, "1 eV": 53, "1.25 eV": 49, "1.5 eV": 37, "2 eV": 23, "3 eV": 15, "5 eV": 9.9}, "plasmonic_quality_−ε1/ε2_at_633_nm": 0.15, "colour_CIELAB": {"L*": 80, "a*": 1, "b*": 7, "C*": 7}, "sunlight_absorbed_by_an_opaque_piece_percent": 39, "daylight_through_a_10_nm_film_percent": 22, "width_of_hyperbolic_range_eV": null, "absorption_of_a_small_sphere_in_water_um2_per_um3": {"400 to 700 nm": 15, "700 to 1350 nm": 3.7}, "mean_interband_ε2_from_800_to_2500_nm": 56}, "structure": {"cell": {"a": 2.975, "b": 3.15, "c": 13.035}, "sites": [["W", "2a", 0, 0, 0], ["Cr", "4j", 0.5, 0, 0.1856], ["B", "4i", 0, 0, 0.4292], ["B", "4j", 0.5, 0, 0.3555]], "relaxed_in": "r²SCAN", "starting_structure": "a calculated one from the Alexandria database"}, "ground_state": {"method": "r²SCAN", "program": "dft", "energy_above_hull_meV_per_atom": 41, "magnetic_order": "antiferromagnetic"}, "notes_on_the_results": {"notes": ["The free electrons' plasma energy is 2.75 eV (2.7 along a, 2.8 along b and 2.7 along c). The plasmon is given for light polarised along b, where the crystal conducts best. That polarisation's ε₁ first rises through zero at 0.24 eV, but with an ε₂ of 190 that is too damped to count as a plasmon. That polarisation has no plasmon up to 24 eV.", "For light polarised along b, the ε₂ of the transitions between bands is already over 1 at 0.3 eV, the lowest energy that is looked at, so no onset is given.", "At 633 nm, depending on the polarisation, it reflects 62% along a, 57% along b and 60% along c, a contrast of 5 points.", "The absorption of a small sphere of it in water has no strong, clear peak between 0.5 and 5 eV, but rises to 42 μm² per μm³ by 5 eV. The sphere's plasmon needs ε₁ near −3.5 and a small ε₂.", "From 2.27 eV to 3.99 eV, ε₁ is negative for one polarisation and positive for another, and that is the widest of several such stretches. But to count as hyperbolic it has to be larger in size than ε₂ in both, and no such range is 0.05 eV wide. Within that stretch it comes nearest at 2.64 eV, where ε is −3.3 + 13i along a, 3.8 + 17i along b and −1.4 + 15i along c.", "The order of its spins splits polarisations that the structure makes alike, so its contrast between polarisations and any hyperbolic range may owe something to that order, and aren't given as values."]}, "run_times": {"this_property": ["r²SCAN single point with independent-particle optics (14 atoms, 800 k-points, 130 bands, k·p interpolation between the k-points, spin-polarised): 89 s on 16 vCPUs (AMD EPYC)."]}}